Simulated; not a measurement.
{"formula": "PdF5", "space_group": "C2/c", "property": "infrared spectrum", "method": {"name": "PBEsol+U (U = 3.5 eV on Pd), from the harmonic vibrations at Γ and the Born charges", "program": "dft", "known_error": "In our tests of r²SCAN on 200 measured infrared and Raman lines of 41 crystals, half of the frequencies were within 1.6% and nine in ten within 7%, soft ones worst, but no intensity was compared with a measurement; none of those tests was on a magnet or was in PBEsol+U."}, "notes": ["By symmetry, the optical modes are 7Ag + 8Bg, seen in Raman spectra alone; and 9Au + 9Bu, seen in infrared spectra alone.", "Only a few kinds of bond are examined in naming a mode's motion, so it may also stretch others.", "The lines are at their harmonic, transverse frequencies. Stability away from Γ wasn't calculated. Intensities are areas, averaged over directions and for a mole of the formula as it's written. A relative one has the largest as 100, and is null where symmetry forbids the line. Brackets give the direction of the field that is absorbed. Only the main shares of the kinetic energy are given.", "The remaining notes are on the crystal's structure and ground state.", "Without a U, the gap in r²SCAN+rVV10 of a compound with moments on an open d shell can be several times too narrow.", "r²SCAN+rVV10 can choose the wrong magnetic order, or give one to a crystal that really has none."], "caution": "Some of these results are doubtful; see the notes after them.", "values": {"infrared_active_lines": 18, "strongest_line_cm-1": null}, "structure": {"cell": {"a": 9.327, "b": 4.782, "c": 7.022, "beta": 112.01}, "sites": [["Pd", "4a", 0, 0, 0], ["F", "4e", 0, 0.1798, 0.25], ["F", "8f", 0.0941, 0.319, 0.9497], ["F", "8f", 0.1934, 0.1514, 0.6448]], "relaxed_in": "r²SCAN+rVV10", "starting_structure": "a calculated one from the Alexandria database"}, "ground_state": {"method": "r²SCAN+rVV10", "program": "dft", "energy_above_hull_meV_per_atom": 34, "magnetic_order": "ferromagnetic"}, "notes_on_the_results": {"notes": ["In r²SCAN+rVV10 the gap is under 0.3 eV, so the crystal was relaxed again in PBEsol+U, with a U of 3.5 eV on Pd. These results are for that crystal, and the structure that is given is the one from which it began. The new cell is 18.2% larger, and its gap on the k-mesh is 0.12 eV. In PBEsol+U the least direct gap is only 0.17 eV, under our limit of 0.3 eV, below which the response to a field may not be converged. So the spectrum's numbers are only as calculated, and none but the number of lines counts as a value.", "The second strongest line, at 526 cm⁻¹, is 99% as strong as the strongest, so a small error could make them change places.", "The Born charges, as means over directions and each element's atoms, are 2.88 for Pd and −0.58 for F. A line's dipole needn't follow from the mean Born charges, since their principal values run from 1.96 to 4.12 for Pd and from −2.40 to 0.14 for F.", "In PBEsol+U the crystal relaxed again to a b axis 9% longer than the given structure's. So the given structure's own values may differ."]}, "run_times": {"this_property": ["PBEsol+U single point, 13 runs (12 atoms, spin-polarised): from 5 s (30 k-points, light settings) to 20 s (240 k-points) on 4 vCPUs (Intel Xeon), summing to 2.0 min.", "PBEsol+U search for the lowest filling of the orbitals, 2 runs (12 atoms, spin-polarised, light settings): 4 s (16 k-points) and 17 s (18 k-points) on 4 vCPUs (Intel Xeon).", "PBEsol+U relaxation, 3 runs (12 atoms, spin-polarised): from 7 s (120 k-points, 2 steps) to 25 s (288 k-points, 14 steps) on 16 vCPUs, summing to 44 s.", "PBEsol+U single point with band energies, 2 runs (12 atoms, 245 k-points, spin-polarised): 10 s (bands at 62 k-points) and 15 s (bands at 220 k-points) on 16 vCPUs (AMD EPYC).", "PBEsol+U DFPT Γ-point phonons, permittivity and Born charges with their ground state (12 atoms, 245 k-points, further k-points of its own for the field's response, spin-polarised): 1.9 min on 16 vCPUs (AMD EPYC).", "Together these used 59 vCPU-minutes."]}}